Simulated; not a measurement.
{"formula": "Ba3Sr2Ca", "space_group": "Cmmm", "property": "magnetic moments under pressure", "method": {"name": "r²SCAN, from cells of slightly less and more volume with the shape and atoms relaxed, at 0 K", "program": "dft", "known_error": "In our tests of r²SCAN on three strongly magnetic metals, the net moment's fall with pressure was within 12% of the measured one in two of them, but three times too small in YFe₂, and in 29 crystals whose d ln m/d ln V was 1 or more, another meta-GGA found no magnetic order in half, and typically differed by a factor of two in the rest."}, "caution": "Some of these results are doubtful; see the notes after them.", "structure": {"cell": {"a": 6.861, "b": 20.386, "c": 5.008}, "sites": [["Ba", "2a", 0, 0, 0], ["Ba", "4j", 0, 0.1676, 0.5], ["Sr", "4i", 0, 0.3396, 0], ["Ca", "2c", 0.5, 0, 0.5]], "relaxed_in": "r²SCAN", "starting_structure": "a calculated one from the Alexandria database"}, "values": {"log_moment_slope_with_log_volume": 0.1, "hydrostatic_bulk_modulus_GPa": 9.8}, "ground_state": {"method": "r²SCAN", "program": "dft", "energy_above_hull_meV_per_atom": 25, "magnetic_order": "antiferromagnetic", "kind_of_order_is_decided_in_this_method": false}, "notes_on_the_results": {"notes": ["With 2% less and more volume (steps of 0.02 in ln V), and the shape and atoms relaxed, in the same magnetic order, the pressure changes by +0.20 and −0.19 GPa, which is a bulk modulus of 9.8 GPa. Each 1% of volume changes a by 0.32%, b by 0.35% and c by 0.33%.", "The integral of the spin density's size, which is 0.53 μB per atom, changes by −0.22% when squeezed and by +0.19% when stretched, so d ln m/d ln V is 0.10.", "Its elastic constants didn't settle whether the structure is mechanically stable, and these results are for it with its symmetry kept.", "The remaining notes are on the crystal's structure and ground state.", "The magnetic order is undecided, since the lowest states are too close to rank with confidence. Only some starts reach its moments, and DFT often gives such a metal moments that the real one lacks, so this one's may not be real.", "In the search of magnetic orders, one start lost its moments as it relaxed, and ended about 12 meV per atom below the ground state that is given, in another structure. So the crystal has a lower form.", "In its magnetic order, a distortion strains the crystal by up to 2.0% and shifts atoms by up to 0.04 Å, which is averaged out in the structure that is given."]}, "run_times": {"this_property": ["r²SCAN relaxation in a fixed cell, 9 runs (12 atoms, 144 k-points, spin-polarised): from 91 s (1 step) to 2.7 min (3 steps) on 16 vCPUs (AMD EPYC), summing to 20 min."]}}